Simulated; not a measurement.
{"formula": "Co2Fe3Sb(PO4)6", "space_group": "P1", "property": "orbital make-up of the electronic states", "method": {"name": "r²SCAN+U (U = 2.3 eV on Co and 2.5 eV on Fe), with Löwdin's projections of the states", "program": "our DFT code", "known_error": "In our tests on eleven compounds of Cr to Ni, VASP's U, which acts on other orbitals than our DFT code's, gave the d states 1 to 9 points more of the valence edge, in one made the lowest empty state another band's, and moved the d states' centre up by up to 0.4 eV and the anion's p down by up to 0.6 in the five where those were compared, while another choice of orbitals often changes a share by 10 to 60% of itself."}, "notes": ["Our DFT code projects the states on free atoms' orbitals, made orthogonal by Löwdin's method, and our own script averages over energy, so counts and shares are approximate.", "A shell's centre is the mean energy of the middle 80% of its filled states, over all its element's atoms, and its marks are the means around their 10% and 90% points. Its count includes its share of the bonds, so a formally empty shell has one too.", "What a shell has below the lowest energy that is counted, as in the 2s bands of N, O and F, is left out, so its count can be short.", "Energies are from the valence-band top, and states are counted down to −12 eV, or −17 for Sb 5s. A shell may have gaps between its marks, so its centre is a mean and needn't be a level. Weight in a distant band can pull a mark far out, and the centre too.", "The U lowers the filled states of the shell that it acts on and raises the empty ones, so these figures depend on its size.", "The shares of the highest filled and the lowest empty state are means over any states that are degenerate with them. Those within 0.3 eV can differ, since a flatter band nearby can outweigh that state.", "The rest of the states lies in shells that aren't named, such as most elements' outer s, or in no orbital, as between the atoms. Most metals' empty p shells aren't projected on, so their neighbours' counts and shares take in part of that weight.", "These states are calculated without spin–orbit coupling, which would split Sb 5p.", "The remaining notes are on the crystal's structure and ground state.", "In our tests on oxides, the gap in r²SCAN with a U missed measured ones by 0.5 eV on average, and was about as often too wide as too narrow.", "r²SCAN+U can choose the wrong magnetic order, or give one to a crystal that really has none.", "With a U, an order of the d orbitals can distort a crystal far more than it really does."], "caution": "The crystal's structure or ground state is in some doubt; see the notes after the results.", "values": {"filled_shells": {"Co 3d": {"electrons_per_atom": 7.1, "centre_eV": -2.57, "lower_mark_eV": -5.2, "upper_mark_eV": -0.5}, "Fe 3d": {"electrons_per_atom": 5.6, "centre_eV": -5.68, "lower_mark_eV": -7.7, "upper_mark_eV": -1.8}, "Sb 5s": {"electrons_per_atom": 0.7, "centre_eV": -10.53, "lower_mark_eV": -11.4, "upper_mark_eV": -4.8}, "Sb 5p": {"electrons_per_atom": 1.1, "centre_eV": -7.27, "lower_mark_eV": -9.4, "upper_mark_eV": -3.3}, "P 3p": {"electrons_per_atom": 1.0, "centre_eV": -5.36, "lower_mark_eV": -7.7, "upper_mark_eV": -2.4}, "O 2p": {"electrons_per_atom": 5.1, "centre_eV": -3.16, "lower_mark_eV": -7.3, "upper_mark_eV": -0.7}}, "shares_within_0.3_eV_of_the_valence_band_top_percent": {"O 2p": 78, "Co 3d": 17, "Fe 3d": 3, "the rest": 1}, "shares_within_0.3_eV_of_the_conduction_band_bottom_percent": {"Fe 3d": 89, "O 2p": 8, "P 3p": 1, "Co 3d": 1, "the rest": 2}, "shares_of_the_highest_filled_state_percent": {"O 2p": 52, "Co 3d": 43, "Fe 3d": 3, "the rest": 1}, "shares_of_the_lowest_empty_state_percent": {"Fe 3d": 88, "O 2p": 7, "P 3p": 1, "Sb 5s": 1, "the rest": 2}, "other_spins_edge_below_the_valence_band_top_eV": 0.08, "other_spins_edge_above_the_conduction_band_bottom_eV": 0.11, "top_and_bottom_have_opposite_spins": true}, "structure": {"cell": {"a": 8.481, "b": 8.482, "c": 8.484, "alpha": 60.72, "beta": 60.64, "gamma": 60.73}, "sites": [["Co", "1a", 0, 0, 0], ["Co", "1a", 0.4979, 0.4946, 0.4921], ["Fe", "1a", 0.144, 0.1443, 0.1446], ["Fe", "1a", 0.3546, 0.3542, 0.3559], ["Fe", "1a", 0.8567, 0.8558, 0.8565], ["Sb", "1a", 0.6425, 0.6425, 0.6432], ["P", "1a", 0.0469, 0.4523, 0.754], ["P", "1a", 0.2473, 0.958, 0.5457], ["P", "1a", 0.4524, 0.7538, 0.0476], ["P", "1a", 0.5463, 0.2469, 0.9591], ["P", "1a", 0.7539, 0.0471, 0.4538], ["P", "1a", 0.9593, 0.5459, 0.2471], ["O", "1a", 0.0579, 0.2557, 0.9101], ["O", "1a", 0.0927, 0.9365, 0.7435], ["O", "1a", 0.1095, 0.5041, 0.321], ["O", "1a", 0.1909, 0.9891, 0.387], ["O", "1a", 0.2381, 0.4434, 0.5887], ["O", "1a", 0.2551, 0.9087, 0.06], ["O", "1a", 0.3213, 0.1083, 0.504], ["O", "1a", 0.3876, 0.1899, 0.9906], ["O", "1a", 0.4145, 0.7543, 0.561], ["O", "1a", 0.444, 0.5885, 0.2391], ["O", "1a", 0.4913, 0.686, 0.8863], ["O", "1a", 0.5044, 0.3209, 0.1094], ["O", "1a", 0.5623, 0.4133, 0.7549], ["O", "1a", 0.5878, 0.2382, 0.446], ["O", "1a", 0.6096, 0.8221, 0.9976], ["O", "1a", 0.6863, 0.8854, 0.4932], ["O", "1a", 0.7443, 0.0924, 0.9376], ["O", "1a", 0.7552, 0.5623, 0.4138], ["O", "1a", 0.8217, 0.9981, 0.6108], ["O", "1a", 0.8851, 0.4914, 0.6868], ["O", "1a", 0.9089, 0.0597, 0.2568], ["O", "1a", 0.9387, 0.7435, 0.0921], ["O", "1a", 0.9899, 0.3874, 0.1907], ["O", "1a", 0.9971, 0.6096, 0.8221]], "relaxed_in": "r²SCAN+U (U = 2.3 eV on Co and 2.5 eV on Fe)", "starting_structure": "a calculated one from the Materials Project"}, "ground_state": {"method": "r²SCAN+U", "program": "our DFT code", "energy_above_hull_meV_per_atom": 23, "magnetic_order": "ferrimagnetic"}, "notes_on_the_results": {"notes": ["The remaining notes are on the crystal's structure and ground state.", "The crystal's structure is within 0.1 Å of space group R3.", "The crystal's relaxation began in space group R3 with 36 atoms in the primitive cell, and didn't keep that symmetry.", "The electrons with a U may settle in several states, and this is the lowest that a search found in this cell."]}, "run_times": {"this_property": ["Our DFT code, r²SCAN+U single point with density of states (36 atoms, 4×4×4 k-mesh, 8×8×8 k-mesh for the density of states, spin-polarised): 11 min on 16 vCPUs (AMD EPYC)."]}}